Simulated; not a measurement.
{"formula": "Sr2(OH)2ICl", "space_group": "P3m1", "property": "band gap", "method": {"name": "HSE06, without phonons or spin–orbit coupling, but for the values that name the coupling", "program": "dft", "known_error": "In our tests on crystals other than halides to which it gave 4 to 6 eV, HSE06 missed 14 measured band gaps by 0.4 eV on average, nearly always too narrow, and 28 edges of absorption by as much, either way."}, "notes": ["The change that spin–orbit coupling makes to the gap is from HSE06 made self-consistent with it."], "structure": {"cell": {"a": 4.219, "c": 10.709}, "sites": [["Sr", "1a", 0, 0, 0], ["Sr", "1b", "1/3", "2/3", 0.459], ["O", "1c", "2/3", "1/3", 0.4019], ["O", "1c", "2/3", "1/3", 0.9421], ["H", "1c", "2/3", "1/3", 0.3116], ["H", "1c", "2/3", "1/3", 0.8517], ["I", "1a", 0, 0, 0.6765], ["Cl", "1b", "1/3", "2/3", 0.1727]], "relaxed_in": "r²SCAN", "starting_structure": "a calculated one from the Open Quantum Materials Database"}, "values": {"band_gap_eV": 4.38, "gap_type": "direct", "valence_top_at": "Γ", "conduction_bottom_at": "Γ", "least_direct_gap_eV": 4.38, "band_gap_with_spin_orbit_eV": 4.01, "least_direct_gap_with_spin_orbit_eV": 4.01}, "ground_state": {"method": "r²SCAN", "program": "dft", "energy_above_hull_meV_per_atom": 15, "band_gap_eV": 3.84, "band_gap_with_spin_orbit_eV": 3.5, "magnetic_order": "none"}, "notes_on_the_results": {"notes": ["The valence bands are as high at A, to within 0.01 eV."]}, "run_times": {"this_property": ["HSE06 single point with band energies (8 atoms, 36 k-points, bands at 1 k-point): 11 s on 16 vCPUs (Intel Xeon).", "HSE06+SOC single point with band energies (8 atoms, 36 k-points, bands at 1 k-point): 85 s on 16 vCPUs (Intel Xeon).", "Together these used 26 vCPU-minutes."]}}